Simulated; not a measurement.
{"formula": "Ga2Te5", "space_group": "I4/m", "property": "infrared spectrum", "method": {"name": "r²SCAN+rVV10, from the harmonic vibrations at Γ and the Born charges, with the response to a field in r²SCAN", "program": "dft", "known_error": "In our tests of r²SCAN on 200 measured infrared and Raman lines of 41 crystals, half of the frequencies were within 1.6% and nine in ten within 7%, soft ones worst, but no intensity was compared with a measurement."}, "notes": ["By symmetry, the optical modes are 2Ag + 3Bg + 2Eg, seen in Raman spectra alone; 2Au + 3Eu, seen in infrared spectra alone; and Bu, seen in neither.", "The lines are at their harmonic, transverse frequencies. Stability away from Γ wasn't calculated. Only some are described one by one, mostly the strongest. Intensities are areas, averaged over directions and for a mole of the formula as it's written. A relative one has the largest as 100, and is null where symmetry forbids the line. Brackets give the direction of the field that is absorbed. Only the main shares of the kinetic energy are given. A line with no motion named may still stretch bonds.", "The values leave out spin–orbit coupling.", "The remaining notes are on the crystal's structure and ground state.", "Without spin–orbit coupling, a narrow gap in r²SCAN+rVV10 of a compound of Sb, Te, Hg or Tl can be too wide as well as too narrow."], "caution": "The crystal's structure or ground state is in some doubt; see the notes after the results.", "values": {"infrared_active_lines": 5, "strongest_line_cm-1": 101, "its_intensity_km_per_mol": 837, "total_intensity_km_per_mol": 1794, "highest_polar_longitudinal_frequency_cm-1": 217, "lines": [{"frequency_cm-1": 67, "symmetry": "Eg", "relative_intensity": null, "raman_active": true, "kinetic_energy": "Te 64%, Ga 36%"}, {"frequency_cm-1": 72, "symmetry": "Eu (⊥ c)", "relative_intensity": 5, "raman_active": false, "kinetic_energy": "Te 86%"}, {"frequency_cm-1": 90, "symmetry": "Au (∥ c)", "relative_intensity": 3, "raman_active": false, "kinetic_energy": "Te 93%"}, {"frequency_cm-1": 101, "symmetry": "Eu (⊥ c)", "relative_intensity": 100, "raman_active": false, "kinetic_energy": "Te 98%"}, {"frequency_cm-1": 195, "symmetry": "Au (∥ c)", "relative_intensity": 46, "raman_active": false, "kinetic_energy": "Ga 75%, Te 25%", "motion": "stretches Ga–Te"}, {"frequency_cm-1": 198, "symmetry": "Eu (⊥ c)", "relative_intensity": 60, "raman_active": false, "kinetic_energy": "Ga 65%, Te 35%", "motion": "stretches Ga–Te"}, {"frequency_cm-1": 235, "symmetry": "Bg", "relative_intensity": null, "raman_active": true, "kinetic_energy": "Ga 74%, Te 26%", "motion": "stretches Ga–Te"}], "all_absorbing_lines_cm-1": [72, 90, 101, 195, 198], "their_relative_intensities": [5, 3, 100, 46, 60]}, "structure": {"cell": {"a": 8.011, "c": 6.86}, "sites": [["Ga", "4d", 0, 0.5, 0.25], ["Te", "2a", 0, 0, 0], ["Te", "8h", 0.1851, 0.33, 0]], "relaxed_in": "r²SCAN+rVV10", "starting_structure": "a calculated one from the Materials Project"}, "ground_state": {"method": "r²SCAN+rVV10", "program": "dft", "energy_above_hull_meV_per_atom": 0, "magnetic_order": "none"}, "notes_on_the_results": {"notes": ["The Born charges, as means over directions and each element's atoms, are 2.78 for Ga and −1.11 for Te.", "The remaining notes are on the crystal's structure and ground state.", "Only estimates put some other structures of this formula higher, so one may still be lower. They rest on stored DFT results in the DFT code's r²SCAN, shifted by a fit to the scale of the DFT code's r²SCAN+rVV10. Only the shift depends on structures that a learned potential relaxed."]}, "run_times": {"this_property": ["r²SCAN+rVV10 finite-difference Γ-point phonons with their ground state (7 atoms, 96 k-points): 87 s on 16 vCPUs (AMD EPYC).", "r²SCAN DFPT permittivity and Born charges with their ground state (7 atoms, 96 k-points, 384-point k-mesh for the field's response in a reduced basis): 1.9 min on 16 vCPUs (AMD EPYC).", "Together these used 54 vCPU-minutes."]}}